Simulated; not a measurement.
{"formula": "CuAuGa2S4", "space_group": "I-4", "property": "band gap under pressure", "method": {"name": "r²SCAN, from cells of slightly less and more volume with the shape and atoms relaxed, at 0 K", "program": "dft", "known_error": "In our tests of r²SCAN on nine mostly stiff crystals without moments, the gap's dE/d ln V was on average 1.0 eV from the measured one and its dE/dP 7 meV per GPa, though a soft crystal's error per GPa can be many times that."}, "notes": ["The slopes leave out spin–orbit coupling, which can change them.", "The remaining notes are on the crystal's structure and ground state.", "r²SCAN puts Cu's and Ag's filled d levels too high, so such a compound's gap is typically 0.6 to 1.1 eV too narrow, and can close."], "caution": "Some of these results are doubtful; see the notes after them.", "values": {"gap_slope_with_pressure_meV_per_GPa": 57.9, "gap_slope_with_log_volume_eV": -4.76, "least_direct_gap_slope_with_log_volume_eV": -4.76, "hydrostatic_bulk_modulus_GPa": 82.4}, "structure": {"cell": {"a": 5.471, "c": 10.604}, "sites": [["Cu", "2a", 0, 0, 0], ["Au", "2c", 0, 0.5, 0.25], ["Ga", "2b", 0, 0, 0.5], ["Ga", "2d", 0, 0.5, 0.75], ["S", "8g", 0.2348, 0.2662, 0.882]], "relaxed_in": "r²SCAN", "starting_structure": "a calculated one from the Open Quantum Materials Database"}, "ground_state": {"method": "r²SCAN", "program": "dft", "energy_above_hull_meV_per_atom": 60, "band_gap_eV": 0.81, "band_gap_with_spin_orbit_eV": 0.77, "magnetic_order": "none"}, "notes_on_the_results": {"notes": ["With 2% less and more volume (steps of 0.02 in ln V), and the shape and atoms relaxed, the pressure changes by +1.73 and −1.57 GPa, which is a bulk modulus of 82.4 GPa. Each 1% of volume changes a by 0.34% and c by 0.32%.", "The r²SCAN gap changes by +98 meV when squeezed and by −93 meV when stretched, so dE/d ln V is −4.76 eV and dE/dP is 57.9 meV per GPa.", "The gap stays direct, so the least direct gap has nearly the same slope.", "Its elastic constants didn't settle whether the structure is mechanically stable, and these results are for it with its symmetry kept."]}, "run_times": {"this_property": ["r²SCAN relaxation in a fixed cell, 5 runs (8 atoms, 245 k-points): from 7 s (1 step) to 10 s (3 steps) on 16 vCPUs (AMD EPYC), summing to 43 s.", "r²SCAN single point with band energies, 3 runs (8 atoms, 128 k-points, bands at 24 k-points): 12 to 13 s each on 4 vCPUs (AMD EPYC), summing to 38 s.", "Together these used 14 vCPU-minutes."]}}